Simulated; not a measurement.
{"formula": "CsNaPaCl6", "space_group": "P-31c", "property": "magnetic ground state among collinear orders", "method": {"name": "r²SCAN+rVV10", "program": "dft", "known_error": "On compounds of Ce, Yb and the actinides in our tests, it told rightly whether a magnet has a net moment or is an antiferromagnet in 29 of 41, and gave moments to 30 of 43 that have no magnetic order. Its competing phases and elements may have used any of our builds. Put on one zero, their energies agreed within 0.13 meV per atom in nine of ten, but about one magnetic run in fifty ended in another state."}, "notes": ["The moments are spins alone, and a site's is that within a sphere whose radius is about 0.4 of its atom's shortest bond.", "The values with spin–orbit coupling rest on a further run, with no atom moved and the spins started along c. All the others leave it out.", "Few compounds of Pa have been made, so a missing competing phase is likelier than usual.", "A partly filled 5f shell has several states in r²SCAN, and a calculation can end in one that is up to 0.1 eV per atom above the lowest, with another gap and another ranking of the magnetic orders.", "The moments on protactinium are the spins alone, without the orbital moment, which opposes the spin and is usually as large or larger. The real moments on protactinium, and their order, may be quite different, or they may vanish.", "This is the lowest state found from seven collinear starts.", "r²SCAN puts the filled 5f levels of protactinium too high and the empty ones too low, so the real gap may be much wider than r²SCAN's, as it was by 1.5 to 2 eV in our tests of three dioxides.", "With spin–orbit coupling a gap in r²SCAN+rVV10 is usually too narrow, so it needn't be nearer the real one than the gap without."], "caution": "Some of these results are doubtful; see the notes after them.", "structure": {"cell": {"a": 7.071, "c": 15.026}, "sites": [["Cs", "2b", 0, 0, 0], ["Na", "2c", "1/3", "2/3", 0.25], ["Pa", "2d", "2/3", "1/3", 0.25], ["Cl", "12i", 0.0129, 0.3764, 0.648]], "relaxed_in": "r²SCAN+rVV10", "starting_structure": "a calculated one from the Alexandria database"}, "values": {"magnetic_order": "ferromagnetic", "kind_of_order_is_decided_in_this_method": false, "net_moment_μB_per_formula_unit": 1.0, "magnetisation_T": 0.036, "site_moments_μB": {"Pa": 0.93}, "with_spin_orbit": {"sizes_of_spin_moments_μB": {"Pa": 0.86}, "net_spin_moment_μB_per_formula_unit": 0.94}, "without_it_on_the_same_k_points": {"sizes_of_spin_moments_μB": {"Pa": 0.93}, "net_spin_moment_μB_per_formula_unit": 1.0}}, "ground_state": {"method": "r²SCAN+rVV10", "program": "dft", "energy_above_hull_meV_per_atom": 40}, "notes_on_the_results": {"notes": ["The magnetic order is undecided, since the lowest states are too close to rank with confidence. One of them has opposed spins and no net moment, and the values are for another. The spins lie 7.1 Å or more apart and hardly couple, so they would be paramagnetic at all but the lowest temperatures."]}}